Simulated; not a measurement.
{"formula": "Sr4CrMoO8", "space_group": "C2/m", "property": "lattice thermal conductivity", "of": {"temperature_K": 600}, "method": {"name": "the phonons' Boltzmann equation with three-phonon, four-phonon and isotope scattering but none by spins, and wave-like tunnelling between branches, on forces from r²SCAN+U", "program": "The DFT code, phono3py 4.13 and FourPhonon 1.3, with our own scripts for the force constants", "known_error": "In our test of r²SCAN near 300 K on 7 crystals with such strongly damped phonons, it was typically a factor of 1.4 from the measured value, and mostly too low. None of those was a metal or a magnet, or held hydrogen."}, "notes": ["Cr and Mo are ordered here on sites with like surroundings, over which a real sample may mix them at random. The conductivity is the ordered model's. Scattering by disorder is left out, so the disordered alloy's may be several times lower, above all where it mixes unlike masses.", "The conductivity is a mean over directions, for the perfect lattice as it is at 0 K, whether or not that survives to this temperature.", "The force constants were fitted to the forces in 50 randomly displaced supercells, with Born charges found by perturbation theory with PBEsol+U, on the crystal as relaxed in that, with a U of 2.8 eV on Cr and 4.38 eV on Mo.", "The strongest bonds set the cubic forces' share, which says little of a loosely held atom.", "The carriers' medians are weighted by the heat that each mode carries, and that of the free path needn't be the product of the other two. These medians follow whichever modes still carry the heat, so more scattering can raise them.", "Branches are counted from the lowest at each wavevector.", "The phonons' mesh has 486 wavevectors, and a listed mode's share of the heat is that of all its equivalent wavevectors together. The modes nearest Γ also stand for the longer waves that the mesh misses, so their shares, and those of the lowest frequencies, depend on the mesh. The four-phonon rates are sampled at random, so the lifetime and share of a mode that is scattered mostly that way can be far off.", "Tunnelling between branches is in the conductivity, and is left out of the shares of the heat and of the medians.", "An element's sites are numbered in the order in which the structure lists them.", "The heat capacity and the diffusivity too are the vibrations' alone.", "Wavevectors q are in the reciprocal axes of the conventional cell. After ≡ comes the shortest equivalent one.", "The remaining notes are on the crystal's structure and ground state.", "The gap in r²SCAN+U may be too narrow, but a U on Mo or W can also open a gap in a crystal that is really a metal.", "r²SCAN+U can choose the wrong magnetic order, or give one to a crystal that really has none."], "caution": "Some of these results are doubtful; see the notes after them.", "structure": {"cell": {"a": 5.483, "b": 12.734, "c": 5.48, "beta": 91.37}, "sites": [["Sr", "4g", 0, 0.3512, 0], ["Sr", "4h", 0, 0.1462, 0.5], ["Cr", "2a", 0, 0, 0], ["Mo", "2d", 0, 0.5, 0.5], ["O", "4g", 0, 0.1596, 0], ["O", "4h", 0, 0.3394, 0.5], ["O", "4i", 0.247, 0, 0.7503], ["O", "4i", 0.255, 0, 0.2534]], "relaxed_in": "r²SCAN+U (U = 1 eV on Cr and 2.7 eV on Mo)", "starting_structure": "a guess, made by putting other elements into another crystal's structure, and relaxing or resizing it with learned potentials"}, "values": {"conductivity_W_per_m_K": 2.9, "conductivity_by_axis_W_per_m_K": {"a": 3.1, "b": 2.6, "c": 3.0}, "isotopically_pure_conductivity_W_per_m_K": 2.9, "conductivity_in_100_nm_grains_W_per_m_K": 2.4, "conductivity_by_axis_within_one_100_nm_grain_W_per_m_K": {"a": 2.6, "b": 2.1, "c": 2.6}, "frequency_below_which_heat_is_carried_in_100_nm_grains_cm-1": {"50%": 84, "90%": 409}, "percent_of_heat_by_the_lowest_three_branches_in_100_nm_grains": 56, "lattice_thermal_diffusivity_mm2_per_s": 1.0, "isochoric_heat_capacity_MJ_per_m3_K": 2.86, "heat_carriers": {"median_free_path_nm": 15, "median_speed_km_per_s": 3.4, "median_lifetime_ps": 3.6, "percent_of_heat_capacity_that_carries_half_the_heat": 0.59}, "frequency_below_which_heat_is_carried_cm-1": {"50%": 70, "90%": 380}, "percent_of_heat_by_frequency_cm-1": {"0 to 100": 64, "100 to 200": 15, "200 to 300": 6, "300 to 400": 6, "400 to 500": 3, "500 to 600": 3, "over 600": 3}, "percent_of_heat_by_branch": {"1": 19, "2": 25, "3": 21, "4": 1, "5": 1, "6": 1, "7 to 42": 34}, "modes_that_carry_the_most_heat": [{"branch": 3, "at": "q = (0, 0, 1/9)", "equivalent_wavevectors": 2, "frequency_cm-1": 45, "speed_km_per_s": 6.4, "lifetime_ps": 12, "percent_of_heat": 3.1}, {"branch": 3, "at": "q = (1/9, 1/3, 0)", "equivalent_wavevectors": 4, "frequency_cm-1": 70, "speed_km_per_s": 6.1, "lifetime_ps": 6.2, "percent_of_heat": 3.0}, {"branch": 1, "at": "q = (1/9, 0, 0)", "equivalent_wavevectors": 2, "frequency_cm-1": 25, "speed_km_per_s": 3.7, "lifetime_ps": 33, "percent_of_heat": 2.8}, {"branch": 2, "at": "q = (0, 1/3, 0)", "equivalent_wavevectors": 2, "frequency_cm-1": 32, "speed_km_per_s": 3.6, "lifetime_ps": 25, "percent_of_heat": 2.8}, {"branch": 3, "at": "q = (0, 1/3, 1/9)", "equivalent_wavevectors": 4, "frequency_cm-1": 70, "speed_km_per_s": 6.1, "lifetime_ps": 5.1, "percent_of_heat": 2.5}, {"branch": 3, "at": "q = (1/9, 0, 0)", "equivalent_wavevectors": 2, "frequency_cm-1": 44, "speed_km_per_s": 6.2, "lifetime_ps": 9.9, "percent_of_heat": 2.4}, {"branch": 2, "at": "q = (0, 1/3, 1/9)", "equivalent_wavevectors": 4, "frequency_cm-1": 43, "speed_km_per_s": 3.8, "lifetime_ps": 12, "percent_of_heat": 2.3}, {"branch": 2, "at": "q = (1/9, 0, 0)", "equivalent_wavevectors": 2, "frequency_cm-1": 27, "speed_km_per_s": 3.9, "lifetime_ps": 22, "percent_of_heat": 2.1}], "heat_capacity_weighted_anharmonic_linewidth_percent_of_frequency": 5.4, "cubic_forces_at_classical_thermal_displacements_percent_of_harmonic": 21, "four_phonon_percent_of_heat_carrying_phonons_scattering": 16, "tunnelling_percent_of_conductivity": 20}, "ground_state": {"method": "r²SCAN+U", "program": "dft", "energy_above_hull_meV_per_atom": 0, "magnetic_order": "antiferromagnetic"}, "notes_on_the_results": {"notes": ["Those differ slightly, which adds to the error of any difference between the runs, and can by itself fail a check.", "The forces are those of the antiferromagnetic state that was calculated, at 0 K. Its spins or orbitals then have less symmetry than the crystal, so the fit averages the force constants over their domains, and misses the harmonic forces by 3.1%. Heat that the spins carry is left out, and so is their scattering of phonons. That scattering would lower the lattice's part, above all where the spins are disordered. In our test at 300 K, MnF₂, MnO and MnTe, and NiO and Fe₂O₃ with a U, came out at 0.7 to 1.4 times their measured conductivities, but Cr₂O₃ at 3.4 times.", "The conductivity would be 18% higher without four-phonon scattering, and 1% lower in the relaxation-time approximation.", "Our own correction for the longest sound waves, which phono3py's mesh samples poorly, gives 13% of the conductivity.", "The grains' walls are taken to scatter every phonon. The conductivity in grains includes 0.60 W/(m K) of tunnelling, which was calculated again with the walls' scattering added to the modes' widths. The values by axis within one grain include tunnelling.", "Tunnelling isn't calculated again for the mean values without four-phonon scattering and with one isotope of each element, but is held at 0.60 W/(m K).", "By the fitted force constants, the lowest optical mode at Γ is 100 cm⁻¹, moving the atoms mostly along c, with 73% of its kinetic energy on Sr (71% on Sr2) and 27% on O (12% on O1); and the lowest mode of the waves that double the cell, at the zone-boundary point q = (1, 0, 0) ≡ (0, 1, 0), is 76 cm⁻¹, with 52% of its kinetic energy on Sr (28% on Sr2 and 24% on Sr1), 20% on Mo and 18% on O. A mode can be low because its atoms are heavy, so these shares needn't show which atom is held most loosely.", "At 600 K its phonons are strongly damped. Heat then also shifts their frequencies, which is left out, and can change the value by a third or more.", "A separate calculation of its harmonic spectrum, by frozen waves, found no imaginary mode at its own wavevectors."]}, "run_times": {"this_property": ["Drawing of randomly displaced supercells: 2 s on 4 vCPUs (AMD EPYC).", "r²SCAN+U single point, 53 runs (spin-polarised): from 43 s (84 atoms, 2×2×2 k-mesh) to 5.5 min (140 atoms, 12 k-points) on 16 vCPUs, summing to 2.0 h.", "r²SCAN+U single point (140 atoms, 2×2×2 k-mesh, spin-polarised): 80 min on 16 vCPUs (AMD EPYC).", "PBEsol+U single point, 3 runs (28 atoms, spin-polarised): from 9 s (36 k-points) to 26 s (120 k-points) on 16 vCPUs (AMD EPYC), summing to 45 s.", "PBEsol+U search for the lowest filling of the orbitals (28 atoms, 12 k-points, spin-polarised, light settings): 95 s on 4 vCPUs (AMD EPYC).", "PBEsol+U relaxation (28 atoms, 36 k-points, spin-polarised, 7 steps): 21 s on 16 vCPUs (AMD EPYC).", "PBEsol+U single point with band energies, 3 runs (28 atoms, 120 k-points, spin-polarised): from 29 s (bands at 15 k-points) to 60 s (bands at 126 k-points) on 16 vCPUs (AMD EPYC), summing to 2.3 min.", "PBEsol+U DFPT permittivity and Born charges with their ground state (28 atoms, 72 k-points, further k-points of its own for the field's response, spin-polarised): 1.9 min on 16 vCPUs (AMD EPYC).", "phono3py and FourPhonon, phonon Boltzmann transport with three-phonon scattering and randomly sampled four-phonon processes, after a fit of force constants to given forces (14 atoms, 486 three-phonon q-points): 7.9 min on 16 vCPUs (AMD EPYC).", "Together these used 57 vCPU-hours."]}}